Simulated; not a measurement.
{"formula": "CaIrAs", "space_group": "Cmcm", "property": "relaxed structure and formation energy", "method": {"name": "r²SCAN", "program": "our DFT code", "known_error": "On compounds other than oxides and halides in our tests, it missed measured formation enthalpies by 0.06 eV per atom and volumes by 1.6% on average. Its competing phases and elements may have used any of our builds. Put on one zero, their energies agreed within 0.13 meV per atom in nine of ten, but about one magnetic run in fifty ended in another state."}, "notes": ["A learned potential took the relaxation's first steps, and DFT finished it. No distortion of lower symmetry was looked for, except any that an order of spins or orbitals brings, so the crystal may be unstable against one.", "The values with spin–orbit coupling rest on a further run, with no atom moved. All the others leave it out. In our tests on six compounds, our DFT code and VASP differed by 0.01 eV per atom on average in the coupling's effect on the formation energy.", "The hull is built from a list of measured and predicted phases of these elements, in the same method. Most of those were relaxed by a learned potential and then loosely by DFT, which in a few left the potential's cell as it was.", "In our tests the cohesive energies of 22 transition metals missed by 0.4 eV per atom on average, and a compound carries its elements' errors in proportion.", "The states at the Fermi level are averaged over about 0.1 eV.", "The formation energy is relative to fcc Ca, fcc Ir and black As (not its usual form).", "Our list of phases has no other structure of this formula, so none was compared."], "structure": {"cell": {"a": 3.738, "b": 10.729, "c": 5.677}, "sites": [["Ca", "4c", 0, 0.3145, 0.25], ["Ir", "4a", 0, 0, 0], ["As", "4c", 0, 0.5974, 0.25]], "relaxed_in": "r²SCAN", "before_relaxation": {"source": "a calculated one from the Alexandria database", "space_group": "Cmcm", "cell": {"a": 3.768, "b": 10.796, "c": 5.72}, "sites": [["Ca", "4c", 0, 0.3141, 0.25], ["Ir", "4a", 0, 0, 0], ["As", "4c", 0, 0.5976, 0.25]]}}, "values": {"formation_energy_eV_per_atom": -0.855, "energy_above_hull_meV_per_atom": 35, "cohesive_energy_eV_per_atom": 4.88, "band_gap_eV": 0.0, "states_at_fermi_level_per_eV_per_atom": 0.29, "unenhanced_sommerfeld_coefficient_mJ_per_K2_per_mol_of_atoms": 0.67, "density_g_per_cm3": 8.96, "volume_Å3_per_atom": 18.97, "magnetic_order": "none", "formation_energy_with_spin_orbit_eV_per_atom": -0.837, "band_gap_with_spin_orbit_eV": 0.0, "states_at_fermi_level_with_spin_orbit_per_eV_per_atom": 0.32, "dimensions_of_bonding": 3, "is_polar": false, "nearest_neighbours_Å": {"Ir–As": 2.57, "Ca–As": 2.99}, "neighbours": {"Ca": "5 As (4 at 2.99 and 1 at 3.04 Å) and 4 Ir at 3.08 Å", "Ir": "4 As at 2.57 Å, 2 Ir at 2.84 Å and 4 Ca at 3.08 Å", "As": "4 Ir at 2.57 Å and 5 Ca (4 at 2.99 and 1 at 3.04 Å)"}, "shortest_distances_of_other_pairs_Å": {"Ca–Ca": 3.67}, "lowest_mixture_of_other_formulas": [{"formula": "Ca4Ir8As7", "space_group": "P2_1/m", "share_of_atoms": 0.566, "formation_energy_eV_per_atom": -0.728, "structure_is_from": "the Materials Project"}, {"formula": "Ca4As3", "space_group": "Pbam", "share_of_atoms": 0.292, "formation_energy_eV_per_atom": -1.372, "structure_is_from": "the Materials Project"}, {"formula": "CaIr2", "space_group": "P6_3/mmc", "share_of_atoms": 0.143, "formation_energy_eV_per_atom": -0.545, "structure_is_by_analogy": true}], "energy_above_that_mixture_meV_per_atom": 35}, "notes_on_the_results": {"notes": ["Through its 5 As, Ca shares edges with 6 Ca and 6 Ir, and corners with 8 Ca (Ca–As–Ca 77 to 143°) and 8 Ir. Through its 4 As, Ir shares edges with 6 Ca and 4 Ir, and corners with 8 Ca and 4 Ir (Ir–As–Ir 132°).", "No lower state came from starting with parallel spins.", "Its electrons could fill whole bands, but these overlap the next by at least 0.70 eV."]}, "run_times": {"relaxation_and_ground_state": ["The learned potential PET-MAD, first guess at the structure, which DFT may not use (6 atoms): 11 s on 4 vCPUs (AMD EPYC).", "Our DFT code, r²SCAN single point, 5 runs (6 atoms): from 10 s (288 k-points, light settings) to 19 s (750 k-points) on 4 vCPUs (AMD EPYC), summing to 66 s.", "Our DFT code, r²SCAN relaxation (6 atoms, 320 k-points, 6 steps): 24 s on 4 vCPUs (AMD EPYC).", "Our DFT code, r²SCAN relaxation (6 atoms, 750 k-points, 3 steps): 14 s on 16 vCPUs (AMD EPYC).", "Our DFT code, r²SCAN single point with band energies, 2 runs (6 atoms, 384 k-points): 7 s (bands at 302 k-points) and 13 s (bands at 1,074 k-points) on 16 vCPUs (AMD EPYC).", "Our DFT code, r²SCAN single point with band energies, 2 runs (6 atoms, 384 k-points): 12 s (bands at 30 k-points) and 13 s (bands at 29 k-points) on 4 vCPUs (AMD EPYC).", "Our DFT code, r²SCAN single point with density of states (6 atoms, 162 k-points, 1,296-point k-mesh for the density of states): 13 s on 4 vCPUs (AMD EPYC).", "Our DFT code, r²SCAN+SOC single point with density of states (6 atoms, 162 k-points, 1,296-point k-mesh for the density of states): 20 s on 16 vCPUs (AMD EPYC).", "Together these used 24 vCPU-minutes."]}}